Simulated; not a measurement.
{"formula": "Gd3(BO3)2F3", "space_group": "C2/c", "property": "magnetic ground state among collinear orders", "method": {"name": "r²SCAN", "program": "dft", "known_error": "On compounds whose moments are Gd's in our tests, it told rightly whether a magnet has a net moment or is an antiferromagnet in 74 of 88, and gave a net moment to 14 of the 68 antiferromagnets. Its competing phases and elements may have used one too. Put on one zero, their energies agreed within 0.13 meV per atom in nine of ten, but about one magnetic run in fifty ended in another state."}, "notes": ["The moments are spins alone, and a site's is that within a sphere whose radius is about 0.4 of its atom's shortest bond.", "A label such as Gd1 counts that element's sites, in the structure's order.", "The gap in r²SCAN is typically 20 to 30% too narrow, by our tests."], "caution": "Some of these results are doubtful; see the notes after them.", "values": {"magnetic_order": "ferrimagnetic", "kind_of_order_is_decided_in_this_method": false, "net_moment_μB_per_formula_unit": 7.0, "magnetisation_T": 0.5, "site_moments_μB": {"Gd1": 6.89, "Gd2": [6.86, -6.86]}, "list_of_orders": [{"order": "spins opposed in all of the Gd2–Gd2 pairs at 3.73 Å, all of the Gd1–Gd2 pairs at 3.90 Å, all of the Gd1–Gd1 pairs at 4.32 Å, all of the Gd2–Gd2 pairs at 4.34 Å, none of the Gd1–Gd2 pairs at 4.35 Å and none of the Gd2–Gd2 pairs at 4.81 Å", "energy_meV_per_magnetic_atom": -0.3}, {"order": "the ground state's order (spins opposed in all of the Gd2–Gd2 pairs at 3.73 Å, half of the Gd1–Gd2 pairs at 3.90 Å, none of the Gd1–Gd1 pairs at 4.32 Å, all of the Gd2–Gd2 pairs at 4.34 Å, half of the Gd1–Gd2 pairs at 4.35 Å and all of the Gd2–Gd2 pairs at 4.81 Å)", "energy_meV_per_magnetic_atom": -0.2}, {"order": "spins opposed in all of the Gd2–Gd2 pairs at 3.73 Å, all of the Gd1–Gd2 pairs at 3.90 Å, none of the Gd1–Gd1 pairs at 4.32 Å, none of the Gd2–Gd2 pairs at 4.34 Å, all of the Gd1–Gd2 pairs at 4.35 Å and none of the Gd2–Gd2 pairs at 4.81 Å", "energy_meV_per_magnetic_atom": -0.2}, {"order": "parallel spins", "energy_meV_per_magnetic_atom": 0}]}, "structure": {"cell": {"a": 12.733, "b": 6.203, "c": 8.271, "beta": 97.33}, "sites": [["Gd", "4e", 0, 0.0998, 0.25], ["Gd", "8f", 0.1771, 0.3944, 0.6785], ["B", "8f", 0.1801, 0.0926, 0.0219], ["O", "8f", 0.1496, 0.2295, 0.1373], ["O", "8f", 0.1482, 0.1055, 0.8573], ["O", "8f", 0.24, 0.4454, 0.4257], ["F", "4e", 0, 0.4792, 0.25], ["F", "8f", 0.052, 0.1783, 0.5388]], "relaxed_in": "r²SCAN", "starting_structure": "a calculated one from the Materials Project"}, "ground_state": {"method": "r²SCAN", "program": "dft", "energy_above_hull_meV_per_atom": 16}, "notes_on_the_results": {"notes": ["By their coarse meshes of k-points, the list's energies can be several meV off.", "The lowest orders that were compared lie within 1 meV per magnetic atom of each other, so in this method the crystal would order only below about 10 K, if at all, unless other pairs of spins couple more strongly.", "The magnetic order is undecided, since the lowest states are too close to rank with confidence. One of them has opposed spins and no net moment, and the values are for another. Spins are opposed in all of the Gd2–Gd2 pairs at 3.73 Å and in half of the Gd1–Gd2 pairs at 3.90 Å. The pairs that F bridges at over 140° are Gd–F–Gd at 4.81 Å (144°), all opposed.", "This is the lowest state found from 19 collinear starts. The list's distances and energies, per Gd, are from rougher runs with fewer k-points, on the structure relaxed from parallel spins. With the full k-points, and relaxed only where that promised a gain, this state lies 0.2 meV per Gd below parallel spins. Relaxing this order promised next to no gain, so its structure is the one to which the parallel start relaxed. In the rougher runs, an opposed order at +0.1 meV per Gd has a gap in r²SCAN that is 0.10 eV wider than parallel spins'. The list leaves out further states, from −0.2 up."]}}